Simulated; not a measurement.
{"formula": "SrYInBr6", "space_group": "P-31c", "property": "spin–orbit splittings at the band edges", "method": {"name": "r²SCAN with spin–orbit coupling", "program": "dft", "known_error": "In our tests on 11 semiconductors with no atom heavier than tellurium, r²SCAN's split-off energies were typically 5% under the measured ones (in Carrier and Wei, arXiv:cond-mat/0403409), while its gaps are usually too narrow, and its spin splittings have had only one test against measurement (Sakano et al., arXiv:1205.3005)."}, "notes": ["The bands, and so the gap, were made self-consistent with spin–orbit coupling, with no atom moved.", "The crystal has an inversion, which with time reversal keeps every level twofold, so no band's spins are split.", "The remaining notes are on the crystal's structure and ground state.", "The gap of a halide in r²SCAN+rVV10 is typically 25 to 35% too narrow, by our tests."], "values": {"r²SCAN_gap_without_the_coupling_eV": 3.22, "r²SCAN_gap_with_the_coupling_eV": 3.2, "valence_top_at": "Γ", "conduction_bottom_at": "M", "valence_spin_splitting_meV": 0, "valence_spin_splitting_coefficient_α_eV_Å": 0, "conduction_spin_splitting_meV": 0, "conduction_spin_splitting_coefficient_α_eV_Å": 0}, "structure": {"cell": {"a": 7.595, "c": 13.278}, "sites": [["Sr", "2c", "1/3", "2/3", 0.25], ["Y", "2d", "2/3", "1/3", 0.25], ["In", "2b", 0, 0, 0], ["Br", "12i", 0.0237, 0.377, 0.6277]], "relaxed_in": "r²SCAN+rVV10", "starting_structure": "a calculated one from the Alexandria database"}, "ground_state": {"method": "r²SCAN+rVV10", "program": "dft", "energy_above_hull_meV_per_atom": 44, "magnetic_order": "none"}, "notes_on_the_results": {"notes": ["Without the coupling, neither edge is a threefold level that lies clear of the other bands, so no split-off energy is given."]}, "run_times": {"this_property": ["r²SCAN single point, 2 runs (18 atoms): 16 s (75 k-points) and 17 s (18 k-points) on 4 vCPUs (Intel Xeon).", "r²SCAN single point with band energies (18 atoms, 18 k-points, bands at 19 k-points): 16 s on 16 vCPUs (Intel Xeon).", "r²SCAN single point with band energies (18 atoms, 18 k-points, bands at 9 k-points): 16 s on 4 vCPUs (Intel Xeon).", "r²SCAN+SOC single point with band energies (18 atoms, 18 k-points, with a search for the band edges over many further k-points): 14 s on 16 vCPUs (AMD EPYC).", "Together these used 11 vCPU-minutes."]}}